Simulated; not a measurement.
{"title": "HF breaking the Si–N back bond of (*N)₃SiF, with H₂O as the proton's relay, on amorphous Si₃N₄ with 4.3 NH₂ and 4.3 NH per nm², at site 3", "sort": "cleavage of a back bond", "process": "chemical etching, by neutral molecules or atoms in a vacuum, with no ions, light or solvent", "equation": "(*N)₃SiF + HF(g) + H₂O(g) → (*N)₂SiF₂ + *NH + H₂O(g)", "notation": "A star marks an atom that is bound to the rest of the solid, a dot a dangling bond, and (g) one molecule or atom in the gas.", "surface": "amorphous Si₃N₄ with 4.3 NH₂ and 4.3 NH per nm². On the reacting Si atom, F took the place of NH₂. The values are those of this slab's site 3 alone, and a glass's other sites can differ widely, even with the same formula.", "molecules": ["HF, hydrogen fluoride", "H₂O, water"], "series": [{"series": "A molecule breaks one of a surface atom's bonds (the etchant: HF; the surface: amorphous Si₃N₄ with 4.3 NH₂ and 4.3 NH per nm²; the site: 3; the bond: to *N (a back bond); the atom's end groups: F; the atom's bonds to the solid: 3)", "what_changes": "the proton's relay", "here": "H₂O"}, {"series": "A molecule breaks one of a surface atom's bonds (the etchant: HF; the proton's relay: H₂O; the surface: amorphous Si₃N₄ with 4.3 NH₂ and 4.3 NH per nm²; the site: 3; the bond: to *N (a back bond); the atom's bonds to the solid: 3)", "what_changes": "the atom's end groups", "here": "F"}, {"series": "A molecule breaks one of a surface atom's bonds (the etchant: HF; the proton's relay: H₂O; the atom's end groups: F; the atom's bonds to the solid: 3; the kind of bond: one to the solid)", "what_changes": "the surface and its site, and where an atom has unlike bonds the one that breaks", "here": "amorphous Si₃N₄ with 4.3 NH₂ and 4.3 NH per nm²; site 3; (*N)₃SiF; bond to *N (a back bond)"}, {"series": "A molecule breaks one of a surface atom's bonds (the etchant: HF; the proton's relay: H₂O; the surface: amorphous Si₃N₄ with 4.3 NH₂ and 4.3 NH per nm²; the site: 3; the atom's end groups at first: F; the kind of bond: one to the solid; the earlier steps' gas: HF)", "what_changes": "the number of earlier steps on that atom", "here": "0, (*N)₃SiF, bond to *N (a back bond)"}], "method": {"slab": "The slab was cut from a glass that learned NEP potentials quenched from the melt, and that r²SCAN+rVV10 relaxed to zero stress. Its lower part is held, and the cut bonds there are capped with H. The learned PET-MAD-S 1.6 annealed both the glass and the slab's top, and r²SCAN+rVV10 then chose among several forms. For this record DFT relaxed all but the 39 held atoms of the slab's 103 (Si₃₁N₄₅H₂₆F), in a periodic cell of 10.73 by 10.87 Å at 87° (1.16 nm²) that is 25 Å high. The cell's sides and the held atoms' places were set beforehand, with our DFT code, another plane-wave PAW code.", "dft": "Plane-wave PAW DFT in VASP 6.6.1, with a cutoff of 500 eV, the Γ point alone, Gaussian smearing of 0.01 eV and a dipole correction. Each gas is one molecule in a box, at the same cutoff. The PAW datasets are VASP's F_GW_new, H_GW, N_GW_new, O_GW_new and Si, whose projectors are applied in real space on slabs. Structures were converged on r²SCAN+rVV10's own forces, to 0.03 eV/Å unless a doubt says otherwise, by our optimiser, in which a learned potential only chooses the next point. Each energy is then a single point from a fresh start, with its total moment held at a whole number. Where a closed shell on a slab had orbitals that polarise easily, or a narrow gap, a start with opposed moments was tried too, and a triplet if that won, if the gap was narrow or, in r²SCAN+rVV10, if one atom had filled and empty levels close together. A molecule with a small gap was tried at other total moments. Other methods began from r²SCAN+rVV10's moments, and on a slab kept an open shell's total. The lowest state is given, and that search can miss a lower one. The values in HSE06-D3(BJ), rev-vdW-DF2 and RPBE are such single points on r²SCAN+rVV10's structures, and not those methods' own minima or saddles. RPBE has no dispersion term, so can put a state that dispersion binds, as it does a large adsorbed molecule, far too high. Short launches in RPBE start each run, seed its spins, and print the charges of r²SCAN+rVV10's orbitals, which they then hold still. Their energies and forces, of which VASP can warn, aren't used. HSE06's exact exchange is on VASP's coarser grid (PRECFOCK = Fast), which by an estimate puts about 1% of such cases off by 0.02 to 0.05 eV, or over 10% of a small value.", "search": "Paths were searched with the potential PET-MAD (PET-MAD-S 1.6, learned from r²SCAN without spin), with D3(BJ) added. From 3 choices of reacting atoms it relaxed 168 poses with the bonds half made, tried to climb from 22 of them to saddles, and drove the bonds from 42 other starts, and found 7 paths, repeats included. 5 of the lowest paths were then tried in DFT. The record gives one that runs downhill from the gas if there is one, and otherwise the lowest, preferring those without side reactions. Each saddle has a negative curvature in DFT, and was followed down on both sides. A lower path, or another reaction altogether, may exist. Any barrier between the gas and the path's start wasn't searched for in DFT. Beside those counts, a second search from 32 new starts, with another learned potential, offered DFT two further paths. The lowest product was also sought by a second search, from new starts. Adsorbed forms were then sought again, by 356 relaxations on PET-MAD, this time also keeping those in which a proton passes to a base. Some began on the nearby NH₂ groups, which was only tried for hydrogen halides. DFT relaxed 3 of the new forms, which gave the adsorbed complex.", "clusters": "A value “on a cluster” is the slab's in HSE06-D3(BJ), plus the named method's less HSE06-D3(BJ)'s on H13F2N3OSi3, which is cut from each structure around the reacting atoms, with H on its 10 cut bonds. A gas is its own cluster. Those runs are PySCF's, all-electron and scalar-relativistic (X2C), with density fitting and no counterpoise correction. The functionals are in x2c-TZVPPall with added diffuse functions, and the VV10 and rVV10 terms are evaluated on densities that were converged without them. CCSD(T) is on restricted Hartree–Fock orbitals in x2c-TZVPPall, with a frozen core, and without the empty natural orbitals that MP2 and HSE06 hardly fill. MP2 adds those orbitals and the step to x2c-QZVPPall with diffuse functions, without extrapolating. Whatever the cluster leaves out, such as most of a molecule's binding by dispersion, stays the hybrid's. As a test of the cut, the change from r²SCAN+rVV10 to HSE06-D3(BJ) in the barrier differs by 0.03 eV between cluster and slab, or 1% of that value. In six steps of deposition, ωB97M-V's values on a cluster lay a mean 0.07 eV (6%) from its values on the whole slab in our DFT code, mostly binding more, and 0.19 eV (25%) for one adsorption.", "zero_point_terms": "They are harmonic, from the vibrations of 12 atoms at and around the reacting bonds, with all the others held. DFT's are from central differences of 0.03 Å, which soften the turning of an X–H, so that a free H₂'s or HF's reads up to about 200i cm⁻¹. "}, "known_errors": ["Where 17 saddles from the same search were set against experiments, mostly for small molecules on silicon and metals, r²SCAN+rVV10's energy from the gas was off by 0.38 eV on average (70% of their mean size), and too low in 16. Against seven measured activation energies of eliminations from silanes, halodisilanes and germanes in the gas, r²SCAN+rVV10 with zero-point terms was off by 0.18 eV on average (8%), and missed our mark on the changes between like reactions (0.28 eV off, or about 100% of their mean size). On those molecules ωB97M-V (7%) and CCSD(T) (5%) met our marks. The highest step of one atom's removal didn't predict the measured activation energies of eight whole etches of Si and SiO₂, and missed our mark. Three of those, all by halogens or their atoms, had a stage for which no path to a stable product was found, and the other five were off by 0.8 eV on average (about 80%). These checks, and any counts of repeated searches, are from calculations in our DFT code, another code. The quickest 26 of 28 steps that were searched afresh in both codes had the same sort of outcome, though in one a search found only a part of the path. Their r²SCAN+rVV10 barriers and other energies differed by a mean 0.018 eV (under 2%), and by at most 0.05 eV but for two reaction energies (0.13 and 0.28 eV), whose searches probably found different products. The other 2 weren't compared.", "In a random 44 steps with a whole barrier, a harder search from another seed moved that by a mean 0.04 eV (3%), and lowered no highest saddle by over 0.05 eV, but in two it found only a barrier 0.3 or 0.5 eV (5 or 48%) higher. Of eight with a partial or stray path, it lowered one by 1.05 eV (75% of those barriers' mean). Of 11 with no barrier, it gave a saddle in one. ", "Energies are electronic ones, extrapolated to no smearing, with no zero-point, thermal or entropy terms and no spin–orbit coupling. They hold for this slab and coverage, and the slab's size wasn't varied for this case.", "A lower adsorbed form may still lie nearby. "], "doubts": ["This is one patch of 1.2 nm² of one glass, whose sites differ from each other and from other patches'. Its top has tetrahedra that share an edge, which may be unusually reactive.", "Some of these results are doubtful; see the notes after them."], "reacting_bonds": {"mechanism_searched": "The reacting Si atom gains F, and the N atom from which it parts gains H. The proton goes by way of H₂O, which takes it and gives up one of its own.", "site_and_mechanism": "by a relay", "bonds_to_form": ["Si63–F104", "O106–H105", "N53–H107"], "bonds_to_break": ["F104–H105", "O106–H107", "Si63–N53"]}, "outcome": "Two saddles were found on the path.", "values": [{"quantity": "barrier", "definition": "The energy of saddle 2 less that of the adsorbed complex. It's the path's largest rise from a minimum to a later saddle. The path itself starts 0.56 eV above the latter, and no barrier between those two was calculated. Each method takes its own largest such value, among the sound states that it calculated, so in ωB97M-V on a cluster it's from the adsorbed complex to saddle 1.", "eV": {"r²SCAN+rVV10": 2.23, "CCSD(T) on a cluster": 2.36, "HSE06-D3(BJ)": 2.33, "rev-vdW-DF2": 2.17, "RPBE": 2.12, "ωB97M-V on a cluster": 2.25}, "agreement": "The slab's 3 methods with dispersion span 0.16 eV, or 7% of r²SCAN+rVV10's value.", "zero_point_term_to_add_eV": {"r²SCAN+rVV10": -0.01}}, {"quantity": "saddle's energy from the gas", "definition": "The energy of saddle 2 less that of the reactants apart. It's negative where the saddle lies below the gas's level. Each method takes its own largest such value, among the sound states that it calculated, so in ωB97M-V on a cluster it's from the reactants apart to saddle 1.", "eV": {"r²SCAN+rVV10": 0.6, "CCSD(T) on a cluster": 0.95, "HSE06-D3(BJ)": 0.82, "rev-vdW-DF2": 0.64, "RPBE": 1.37, "ωB97M-V on a cluster": 0.8}, "agreement": "The slab's 3 methods with dispersion agree on the sign, and span 0.22 eV, or 37% of r²SCAN+rVV10's value. RPBE, without dispersion, has the same sign as r²SCAN+rVV10.", "zero_point_term_to_add_eV": {"r²SCAN+rVV10": 0.18}}, {"quantity": "reverse barrier", "definition": "The energy of saddle 2 less that of the path's end. It's the largest such rise on the way back from the path's end. Each method takes its own largest such value, among the sound states that it calculated, so in ωB97M-V on a cluster it's from the path's end to saddle 1.", "eV": {"r²SCAN+rVV10": 2.5, "CCSD(T) on a cluster": 2.69, "HSE06-D3(BJ)": 2.53, "rev-vdW-DF2": 2.31, "RPBE": 2.24, "ωB97M-V on a cluster": 2.59}, "agreement": "The slab's 3 methods with dispersion span 0.22 eV, or 9% of r²SCAN+rVV10's value.", "zero_point_term_to_add_eV": {"r²SCAN+rVV10": -0.03}}, {"quantity": "adsorption energy", "definition": "The energy of the adsorbed complex less that of the reactants apart. It's negative where the gas binds, before it reacts. Only places near the reacting sites were searched.", "eV": {"r²SCAN+rVV10": -1.63, "CCSD(T) on a cluster": -1.41, "HSE06-D3(BJ)": -1.51, "rev-vdW-DF2": -1.53, "RPBE": -0.75, "ωB97M-V on a cluster": -1.45}, "agreement": "The slab's 3 methods with dispersion agree on the sign, and span 0.12 eV, or 7% of r²SCAN+rVV10's value. RPBE, without dispersion, has the same sign as r²SCAN+rVV10.", "zero_point_term_to_add_eV": {"r²SCAN+rVV10": 0.19}}, {"quantity": "reaction energy", "definition": "The energy of the products apart less that of the reactants apart. It's negative where the step releases energy. The surface after was relaxed from this path's end, and may not be in its lowest form.", "eV": {"r²SCAN+rVV10": -1.23, "CCSD(T) on a cluster": -1.09, "HSE06-D3(BJ)": -1.06, "rev-vdW-DF2": -1.03, "RPBE": -0.6, "ωB97M-V on a cluster": -1.14}, "agreement": "The slab's 3 methods with dispersion agree on the sign, and span 0.20 eV, or 16% of r²SCAN+rVV10's value. RPBE, without dispersion, has the same sign as r²SCAN+rVV10.", "zero_point_term_to_add_eV": {"r²SCAN+rVV10": 0.13}}, {"quantity": "reaction energy before anything leaves", "definition": "The energy of the path's end less that of the reactants apart.", "eV": {"r²SCAN+rVV10": -1.9, "CCSD(T) on a cluster": -1.74, "HSE06-D3(BJ)": -1.71, "rev-vdW-DF2": -1.67, "RPBE": -0.87, "ωB97M-V on a cluster": -1.79}, "agreement": "The slab's 3 methods with dispersion agree on the sign, and span 0.23 eV, or 12% of r²SCAN+rVV10's value. RPBE, without dispersion, has the same sign as r²SCAN+rVV10.", "zero_point_term_to_add_eV": {"r²SCAN+rVV10": 0.21}}, {"quantity": "desorption energy of what leaves", "definition": "The energy of the products apart less that of the path's end. It includes the surface's relaxation afterwards, and no barrier to it was searched for.", "eV": {"r²SCAN+rVV10": 0.67, "CCSD(T) on a cluster": 0.65, "HSE06-D3(BJ)": 0.65, "rev-vdW-DF2": 0.63, "RPBE": 0.27, "ωB97M-V on a cluster": 0.65}, "agreement": "The slab's 3 methods with dispersion agree on the sign, and span 0.04 eV, or 6% of r²SCAN+rVV10's value. RPBE, without dispersion, has the same sign as r²SCAN+rVV10.", "zero_point_term_to_add_eV": {"r²SCAN+rVV10": -0.08}}], "rate_constants": {"about": "log₁₀ of rates in s⁻¹ over one saddle at one site, by harmonic transition-state theory. Each takes its method's energies, and r²SCAN+rVV10's quantum vibrations of the atoms that the zero-point terms cover, with those under 50 cm⁻¹ raised to that. The spread is that of the methods with dispersion. It isn't the whole error, since tunnelling, other paths, anharmonic motion and the other atoms' entropy are left out. None is given where a barrier is too low for the theory, or from a molecule that the method binds by under 3kT. They haven't been checked against measurements, and aren't rates of growth or etching.", "tables": [{"of": "From the adsorbed complex over saddle 2. The molecule can desorb instead, so this doesn't rank gases by how readily they react.", "rates": [{"celsius": 25, "log10_per_second": {"r²SCAN+rVV10": -24.6, "CCSD(T) on a cluster": -26.7, "HSE06-D3(BJ)": -26.2, "rev-vdW-DF2": -23.4, "RPBE": -22.6, "ωB97M-V on a cluster": -24.7}, "spread_in_decades": 3.3}, {"celsius": 250, "log10_per_second": {"r²SCAN+rVV10": -8.1, "CCSD(T) on a cluster": -9.3, "HSE06-D3(BJ)": -9.1, "rev-vdW-DF2": -7.5, "RPBE": -7.0, "ωB97M-V on a cluster": -8.2}, "spread_in_decades": 1.8}, {"celsius": 600, "log10_per_second": {"r²SCAN+rVV10": 0.7, "CCSD(T) on a cluster": 0.0, "HSE06-D3(BJ)": 0.1, "rev-vdW-DF2": 1.1, "RPBE": 1.3, "ωB97M-V on a cluster": 0.6}, "spread_in_decades": 1.1}]}, {"of": "Backwards from the path's end over saddle 2. The molecule can desorb instead, so this doesn't rank gases by how readily they react.", "rates": [{"celsius": 25, "log10_per_second": {"r²SCAN+rVV10": -28.8, "CCSD(T) on a cluster": -32.0, "HSE06-D3(BJ)": -29.3, "rev-vdW-DF2": -25.6, "RPBE": -24.4, "ωB97M-V on a cluster": -30.2}, "spread_in_decades": 6.4}, {"celsius": 250, "log10_per_second": {"r²SCAN+rVV10": -10.8, "CCSD(T) on a cluster": -12.6, "HSE06-D3(BJ)": -11.0, "rev-vdW-DF2": -8.9, "RPBE": -8.3, "ωB97M-V on a cluster": -11.5}, "spread_in_decades": 3.7}, {"celsius": 600, "log10_per_second": {"r²SCAN+rVV10": -1.2, "CCSD(T) on a cluster": -2.3, "HSE06-D3(BJ)": -1.3, "rev-vdW-DF2": 0.0, "RPBE": null, "ωB97M-V on a cluster": -1.6}, "spread_in_decades": 2.3}]}]}, "notes": ["Where two minima follow each other on the path, the saddle between them wasn't located. They can differ in conformation or in bonding.", "A separate search over sites and conformers found no product of this equation alone that lies more than 0.05 eV below this path's."], "states": {"about": "All of these are r²SCAN+rVV10's, unless a key names another method. An atom's number is its place in the cell, and a bonded neighbour is any atom within about 1.3 times the sum of the covalent radii, which at a saddle can be a mere contact. Energies count from the surface before the step, with any arriving gas far away. An imaginary wavenumber is from DFT's curvature along a direction that the optimiser's model gave, so its size is roughly a lower limit. Stiff vibrations are the harmonic ones above 1300 cm⁻¹, of the atoms around the reacting bonds alone. A slab's gap and edges are those of the whole thin slab at its k-points, surface states and underside included, so they aren't the material's own. Where a molecule has no bound empty level, its LUMO is a state of its box. The dipole is the whole cell's, and is positive where its positive end is on top. Bader's charges are from VASP's smooth valence density, in basins that critic2 found, and in tests lay up to 0.23 e from those of our DFT code (about 6% of Si's, and 10% of H's). ", "in_order": [{"state": "the surface before the step", "is": "a minimum", "lengths_Å": {"Si63–N53": 1.74}, "bonded_neighbours_Å": {"N53": "Si63 1.74, Si47 1.75, Si61 1.80", "Si63": "F103 1.61, N53 1.74, N66 1.74, N45 1.75"}, "bader_charges_e": {"N53": -2.3, "Si63": 3.13}, "gap_eV": {"r²SCAN+rVV10": 3.86, "HSE06-D3(BJ)": 4.51}, "band_edges_from_the_vacuum_eV": {"r²SCAN+rVV10": {"highest_filled": -4.72, "lowest_empty": -0.86}, "HSE06-D3(BJ)": {"highest_filled": -5.37, "lowest_empty": -0.86}}, "dipole_e_Å": 0.34}, {"state": "the first arriving gas", "is": "a molecule of HF", "lengths_Å": {"F104–H105": 0.92}, "stiff_vibrations_per_cm": [4055], "bonded_neighbours_Å": {"F104": "H105 0.92", "H105": "F104 0.92"}, "bader_charges_e": {"F104": -0.77, "H105": 0.77}, "homo_lumo_gap_eV": {"r²SCAN+rVV10": 9.72, "HSE06-D3(BJ)": 10.73}}, {"state": "the second arriving gas", "is": "a molecule of H₂O", "lengths_Å": {"O106–H107": 0.96}, "stiff_vibrations_per_cm": [1629, 3778, 3882], "bonded_neighbours_Å": {"O106": "H107 0.96, H108 0.96", "H107": "O106 0.96"}, "bader_charges_e": {"O106": -1.25, "H107": 0.62}, "homo_lumo_gap_eV": {"r²SCAN+rVV10": 7.19, "HSE06-D3(BJ)": 7.95}}, {"state": "the adsorbed complex", "is": "a minimum off the path, the lowest that was found with the gas whole, which may lie at another site", "energy_eV": -1.63, "lengths_Å": {"O106–H105": 1.44, "F104–H105": 1.0, "O106–H107": 1.01, "H107–N72": 1.74, "F104–H99": 1.92}, "stiff_vibrations_per_cm": [1683, 2545, 2936, 3556], "bonded_neighbours_Å": {"N72": "H90 1.02, Si69 1.77, Si59 1.78", "H99": "N97 1.02", "F104": "H105 1.00", "H105": "F104 1.00", "O106": "H108 0.98, H107 1.01", "H107": "O106 1.01"}, "bader_charges_e": {"N72": -1.94, "H99": 0.49, "F104": -0.82, "H105": 0.75, "O106": -1.32, "H107": 0.66, "sum over the atoms from the gas": -0.09}, "gap_eV": {"r²SCAN+rVV10": 4.01, "HSE06-D3(BJ)": 4.85}, "dipole_e_Å": -0.08}, {"state": "the path's start", "is": "a minimum", "energy_eV": -1.07, "lengths_Å": {"Si63–F104": 4.65, "O106–H105": 1.55, "N53–H107": 3.31, "F104–H105": 0.97, "O106–H107": 0.99, "Si63–N53": 1.73}}, {"state": "saddle 1", "is": "a saddle", "energy_eV": 0.49, "lengths_Å": {"Si63–F104": 4.36, "O106–H105": 1.18, "N53–H107": 1.13, "F104–H105": 1.15, "O106–H107": 1.56, "Si63–N53": 1.81}, "angles_deg": {"H105–F104–Si63": 53, "N53–Si63–F104": 66, "F104–H105–O106": 169, "H107–O106–H105": 107, "O106–H107–N53": 171, "Si63–N53–H107": 96}, "stiff_vibrations_per_cm": [1444, 1474, 1614, 1924, 3810], "bonded_neighbours_Å": {"N53": "H107 1.13, Si63 1.81, Si47 1.83, Si61 1.99", "Si63": "F103 1.60, N66 1.71, N45 1.74, N53 1.81", "F104": "H105 1.15", "H105": "F104 1.15, O106 1.18", "O106": "H108 0.96, H105 1.18", "H107": "N53 1.13"}, "bader_charges_e": {"N53": -2.11, "Si63": 3.12, "F104": -0.8, "H105": 0.69, "O106": -1.3, "H107": 0.53}, "gap_eV": {"r²SCAN+rVV10": 3.83, "HSE06-D3(BJ)": 4.76}, "dipole_e_Å": -0.57}, {"state": "intermediate 1", "is": "a minimum", "energy_eV": 0.46, "lengths_Å": {"Si63–F104": 3.85, "O106–H105": 1.03, "N53–H107": 1.04, "F104–H105": 1.43, "O106–H107": 2.37, "Si63–N53": 1.82}}, {"state": "intermediate 2", "is": "a minimum", "energy_eV": -0.11, "lengths_Å": {"Si63–F104": 3.43, "O106–H105": 1.0, "N53–H107": 1.08, "F104–H105": 1.57, "O106–H107": 3.83, "Si63–N53": 1.82}}, {"state": "saddle 2", "is": "a saddle", "energy_eV": 0.6, "lengths_Å": {"Si63–F104": 2.28, "O106–H105": 0.99, "N53–H107": 1.04, "F104–H105": 1.68, "O106–H107": 3.02, "Si63–N53": 1.88}, "angles_deg": {"H105–F104–Si63": 118, "N53–Si63–F104": 72, "F104–H105–O106": 171, "H107–O106–H105": 39, "O106–H107–N53": 150, "Si63–N53–H107": 90}, "stiff_vibrations_per_cm": [1673, 3105, 3371, 3836], "bonded_neighbours_Å": {"N53": "H107 1.04, Si47 1.80, Si63 1.88, Si61 2.04", "Si63": "F103 1.61, F104 2.28, N66 1.73, N45 1.79, N53 1.88", "F104": "Si63 2.28", "H105": "O106 0.99", "O106": "H108 0.96, H105 0.99", "H107": "N53 1.04"}, "bader_charges_e": {"N53": -2.05, "Si63": 3.11, "F104": -0.82, "H105": 0.68, "O106": -1.32, "H107": 0.52}, "gap_eV": {"r²SCAN+rVV10": 3.54, "HSE06-D3(BJ)": 4.45}, "dipole_e_Å": 0.08}, {"state": "intermediate 3", "is": "a minimum", "energy_eV": -1.69, "lengths_Å": {"Si63–F104": 1.59, "O106–H105": 0.97, "N53–H107": 1.02, "F104–H105": 2.51, "O106–H107": 5.43, "Si63–N53": 2.97}, "stiff_vibrations_per_cm": [1637, 3484, 3567, 3823], "bonded_neighbours_Å": {"N53": "H107 1.02, Si47 1.73, Si61 1.74", "Si63": "F104 1.59, F103 1.61, N66 1.72, N45 1.75", "F104": "Si63 1.59", "H105": "O106 0.97", "O106": "H108 0.96, H105 0.97", "H107": "N53 1.02"}, "bader_charges_e": {"N53": -1.95, "Si63": 3.18, "F104": -0.86, "H105": 0.65, "O106": -1.29, "H107": 0.42}, "gap_eV": {"r²SCAN+rVV10": 4.08, "HSE06-D3(BJ)": 4.82}, "dipole_e_Å": 0.06}, {"state": "the path's end", "is": "a minimum", "energy_eV": -1.9, "lengths_Å": {"Si63–F104": 1.59, "O106–H105": 0.96, "N53–H107": 1.02, "F104–H105": 6.08, "O106–H107": 6.15, "Si63–N53": 2.97}, "stiff_vibrations_per_cm": [1664, 3196, 3486, 3824], "bonded_neighbours_Å": {"N53": "H107 1.02, Si47 1.73, Si61 1.74", "Si63": "F104 1.59, F103 1.61, N66 1.72, N45 1.75", "F104": "Si63 1.59", "H105": "O106 0.96", "O106": "H105 0.96, H108 0.99", "H107": "N53 1.02"}, "bader_charges_e": {"N53": -1.96, "Si63": 3.18, "F104": -0.86, "H105": 0.61, "O106": -1.3, "H107": 0.44}, "gap_eV": {"r²SCAN+rVV10": 3.97, "HSE06-D3(BJ)": 4.56}, "dipole_e_Å": 0.31}, {"state": "the surface after the step", "is": "a minimum", "lengths_Å": {"Si63–F104": 1.59, "N53–H107": 1.02, "Si63–N53": 2.97}, "stiff_vibrations_per_cm": [3486], "bonded_neighbours_Å": {"N53": "H107 1.02, Si47 1.73, Si61 1.74", "Si63": "F104 1.59, F103 1.61, N66 1.73, N45 1.75", "F104": "Si63 1.59", "H107": "N53 1.02"}, "bader_charges_e": {"N53": -1.96, "Si63": 3.18, "F104": -0.86, "H107": 0.44}, "gap_eV": {"r²SCAN+rVV10": 4.03, "HSE06-D3(BJ)": 4.72}, "band_edges_from_the_vacuum_eV": {"r²SCAN+rVV10": {"highest_filled": -4.9, "lowest_empty": -0.88}, "HSE06-D3(BJ)": {"highest_filled": -5.54, "lowest_empty": -0.82}}, "dipole_e_Å": 0.2}, {"state": "the leaving gas", "is": "a molecule of H₂O", "lengths_Å": {"O106–H105": 0.96}, "stiff_vibrations_per_cm": [1636, 3782, 3886], "bonded_neighbours_Å": {"H105": "O106 0.96", "O106": "H108 0.96, H105 0.96"}, "bader_charges_e": {"H105": 0.61, "O106": -1.24}, "homo_lumo_gap_eV": {"r²SCAN+rVV10": 7.2, "HSE06-D3(BJ)": 7.96}}]}, "structures": {"about": "Positions in Å of the reacting groups and the atoms that hold them, with the vacuum along +z. The minima and saddles are r²SCAN+rVV10's. The slab is periodic in its plane, so two bonded atoms may be printed a cell apart.", "the path's start": "N45 13.02 5.35 11.27; Si47 10.03 5.76 11.45; N53 10.50 4.12 11.83; Si61 9.44 2.74 12.28; Si63 12.17 4.22 12.30; N66 12.93 2.69 12.55; F103 12.19 4.90 13.78; F104 10.13 4.08 16.48; H105 10.10 4.94 16.03; O106 10.21 6.17 15.10; H107 9.63 6.14 14.31; H108 11.08 5.97 14.72", "saddle 1": "N45 13.00 5.36 11.24; Si47 9.98 5.84 11.48; N53 10.50 4.28 12.29; Si61 9.34 2.66 12.41; Si63 12.31 4.29 12.42; N66 12.93 2.71 12.54; F103 12.58 5.01 13.83; F104 10.29 3.73 16.25; H105 10.21 4.64 15.56; O106 10.07 5.43 14.69; H107 10.30 4.67 13.34; H108 10.87 5.96 14.71", "saddle 2": "N45 12.97 5.34 11.21; Si47 10.02 5.84 11.46; N53 10.54 4.28 12.18; Si61 9.34 2.64 12.35; Si63 12.38 4.36 12.59; N66 12.95 2.73 12.64; F103 13.16 5.23 13.69; F104 11.21 4.28 14.55; H105 10.59 5.71 15.16; O106 10.11 6.54 15.40; H107 10.31 4.52 13.17; H108 10.24 6.62 16.35", "the path's end": "N45 13.13 5.38 11.42; Si47 10.05 5.73 11.44; N53 10.31 4.04 11.63; Si61 9.35 2.74 12.26; Si63 12.95 4.49 12.91; N66 13.07 2.78 12.71; F103 14.16 4.94 13.87; F104 11.73 4.95 13.81; H105 9.86 10.23 16.21; O106 9.85 10.54 15.30; H107 10.98 3.68 10.95; H108 10.49 9.95 14.82"}, "notes_on_the_results": {"doubts": ["The path's start lies 0.56 eV above the adsorbed complex. No path up to it was converged, so a higher saddle may lie there.", "Another proposed path, which might be lower, came to nothing in DFT. What stays took another site."]}, "run_times": ["search for the lowest product with the learned potential PET-MAD and D3(BJ), 2 runs (105 to 108 atoms): 641 to 791 s each on 16 vCPUs (AMD EPYC).", "search for the step's paths with the learned potential PET-MAD and D3(BJ) (108 atoms): 17,135 s on 16 vCPUs (AMD EPYC).", "starts for a second search with the learned potential PET-MAD and D3(BJ) (108 atoms): 463 s on 8 vCPUs (AMD EPYC).", "searches for saddles and their ends with a learned potential, and not DFT (108 atoms): 119 s on one shared H100.", "single points on a second search's paths with the learned potential PET-MAD and D3(BJ) (108 atoms): 223 s on 4 vCPUs (AMD EPYC).", "first guesses at the step's saddles with the learned potential PET-MAD and D3(BJ) (105 atoms): 252 s on 16 vCPUs (Intel Xeon).", "relaxations with a learned potential, and not DFT (105 atoms): 52 s on one shared H100.", "checks of the proposed structures with the learned potential PET-MAD and D3(BJ) (105 atoms): 26 s on 8 vCPUs (AMD EPYC).", "search for adsorbed complexes with the learned potential PET-MAD and D3(BJ), 3 runs (108 atoms): 608 to 1,305 s each on 16 vCPUs (AMD EPYC, Intel Xeon).", "single points of a molecule or a capped cluster in HSE06-D3(BJ), ωB97M-V, r²SCAN+rVV10, in a triple-zeta basis, in PySCF, 10 runs (2 to 22 atoms): 10 to 235 s each on 8 vCPUs (AMD EPYC, Intel Xeon).", "CCSD(T) of a molecule or a capped cluster in a triple-zeta basis, with MP2 in a quadruple-zeta one, in PySCF, 7 runs (17 to 22 atoms): 312 to 2,389 s each on 16 vCPUs (AMD EPYC).", "CCSD(T) of a molecule or a capped cluster in a triple-zeta basis, with MP2 in a quadruple-zeta one, in PySCF, 3 runs (2 to 3 atoms): 5 to 10 s each on 8 vCPUs (AMD EPYC)."]}